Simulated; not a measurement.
{"formula": "Be2GeSiN4", "space_group": "I-4", "property": "Seebeck coefficient against doping and temperature", "of": {"carriers": "electrons"}, "method": {"name": "Boltzmann equation at a constant relaxation time, on HSE06's bands with spin–orbit coupling, as our own script fitted them to its levels and r²SCAN's", "program": "The DFT code and BoltzTraP2 26.3.1"}, "notes": ["BoltzTraP2 interpolated the bands from 554 k-points that symmetry leaves distinct, and misses further points near the edges by about 1 meV.", "Each mass is that of one parabolic band with as many electrons and the same conductivity or Seebeck coefficient.", "The values without an axis are for grains of all orientations side by side.", "While one sign of carrier conducts, the coefficient depends on how the relaxation time changes with energy, and not on its length. The second set of values has scattering in proportion to the density of states, which in doped crystals missed measurements by more, nearly always falling short, and sometimes had the wrong sign.", "Doping only moves the Fermi level in the static crystal's bands, which is crude at 10²¹ per cm³. Phonon drag and polarons are left out, and whether the crystal can be so doped or so heated isn't calculated.", "The remaining notes are on the crystal's structure and ground state.", "The gap in r²SCAN is typically 20 to 30% too narrow, by our tests."], "caution": "Some of these results are doubtful; see the notes after them.", "structure": {"cell": {"a": 4.115, "c": 8.267}, "sites": [["Be", "2a", 0, 0, 0], ["Be", "2c", 0, 0.5, 0.25], ["Ge", "2b", 0, 0, 0.5], ["Si", "2d", 0, 0.5, 0.75], ["N", "8g", 0.2377, 0.2441, 0.8704]], "relaxed_in": "r²SCAN", "starting_structure": "a calculated one from the Open Quantum Materials Database"}, "values": {"net_doping_per_cm3": [1e+18, 1e+19, 1e+20, 1e+21], "seebeck_coefficient_microvolt_per_K": {"300 K": [-432, -242, -95, -25], "600 K": [-538, -342, -166, -50], "900 K": [-599, -402, -215, -73]}, "seebeck_coefficient_with_scattering_by_density_of_states_microvolt_per_K": {"300 K": [-358, -179, -52, -15], "600 K": [-466, -273, -111, -30], "900 K": [-530, -334, -157, -44]}, "seebeck_coefficient_by_axis_microvolt_per_K": {"a": {"300 K": [-434, -244, -99, -26], "600 K": [-544, -348, -171, -51], "900 K": [-605, -408, -220, -74]}, "c": {"300 K": [-428, -238, -90, -24], "600 K": [-530, -334, -158, -48], "900 K": [-590, -393, -207, -69]}}, "conductivity_over_relaxation_time_1e18_per_ohm_m_s": {"300 K": [0.072, 0.72, 7.2, 68], "600 K": [0.072, 0.72, 7.2, 67], "900 K": [0.071, 0.71, 7.1, 67]}, "conductivity_over_relaxation_time_by_axis_1e18_per_ohm_m_s": {"a": {"300 K": [0.062, 0.62, 6.4, 65], "600 K": [0.064, 0.64, 6.5, 65], "900 K": [0.065, 0.65, 6.5, 65]}, "c": {"300 K": [0.094, 0.93, 8.9, 72], "600 K": [0.089, 0.89, 8.5, 72], "900 K": [0.085, 0.84, 8.2, 71]}}, "fermi_level_above_the_conduction_band_bottom_eV": {"300 K": [-0.06, 0.01, 0.12, 0.47], "600 K": [-0.18, -0.06, 0.1, 0.46], "900 K": [-0.32, -0.14, 0.06, 0.45]}, "conductivity_mass_in_electron_masses": {"300 K": [0.39, 0.39, 0.39, 0.42], "600 K": [0.39, 0.39, 0.39, 0.42], "900 K": [0.4, 0.4, 0.4, 0.42]}, "seebeck_mass_in_electron_masses": {"300 K": [0.62, 0.63, 0.73, 0.84], "600 K": [0.71, 0.71, 0.76, 0.84], "900 K": [0.76, 0.76, 0.78, 0.83]}, "highest_power_factor_over_relaxation_time_1e10_W_per_m_K2_s": {"300 K": 6.7, "600 K": 21, "900 K": 40}, "doping_at_that_power_factor_per_cm3": {"300 K": 1e+20, "600 K": 2e+20, "900 K": 4e+20}, "seebeck_coefficient_at_that_power_factor_microvolt_per_K": {"300 K": -80, "600 K": -112, "900 K": -125}, "with_a_coefficient_of_at_least_100_microvolt_per_K": {"highest_power_factor_over_relaxation_time_1e10_W_per_m_K2_s": {"300 K": 6.5}, "doping_at_that_power_factor_per_cm3": {"300 K": 9e+19}, "seebeck_coefficient_at_that_power_factor_microvolt_per_K": {"300 K": -100}}, "gap_of_these_bands_eV": 4.7}, "ground_state": {"method": "r²SCAN", "program": "dft", "energy_above_hull_meV_per_atom": 7, "magnetic_order": "none"}, "notes_on_the_results": {"notes": ["The bands are r²SCAN's, corrected by a fit to HSE06's own levels at 62 k-points. Near the edges the fit misses a point that is left out of it by about 1 meV, on average.", "The bands have a gap of 4.70 eV, against a gap of 4.03 eV in r²SCAN with spin–orbit coupling.", "Within 0.3 eV of their bottom, the conduction bands have minima at the zone-boundary point k = (0, 0, 1) (one valley), at the zone-boundary point k = (0, 0, 1) (one valley, 0.02 eV higher) and at Γ (one valley, 0.12 eV higher). Here k is in the reciprocal axes of the conventional cell. Valleys with a barrier of under 15 meV between them count as one.", "The highest power factor is sought among the dopings of 10¹⁷ to 10²¹ per cm³ that give the coefficient the carriers' own sign, and leave the Fermi level within 0.5 eV of the gap. At 300 K its coefficient is under 100 μV/K in size, so the carriers' own conduction of heat would leave a poor thermoelectric."], "on_the_method": {"known_error": "In our only tests with gaps over 1 eV in r²SCAN, on three oxides and TiCoSb, whose gaps reach 2.2 eV, it fell short of all 14 measured coefficients, typically by a third."}}, "run_times": {"this_property": ["r²SCAN+SOC single point with band energies, 3 runs (8 atoms, 128 k-points): from 11 s (bands at 92 k-points) to 17 s (bands at 258 k-points) on 16 vCPUs (AMD EPYC), summing to 43 s.", "r²SCAN+SOC single point with band energies (8 atoms, 128 k-points, bands at 14 k-points): 11 s on 4 vCPUs (AMD EPYC).", "Gaussian-process model of a hybrid's correction to the bands, 3 runs: 2 s each on 4 vCPUs (AMD EPYC), summing to 6 s.", "HSE06+SOC single point with band energies, 2 runs (8 atoms, 75 k-points, light settings): 40 s (bands at 20 k-points) and 46 s (bands at 28 k-points) on 16 vCPUs (AMD EPYC).", "BoltzTraP2, band interpolation and Boltzmann transport (8 atoms, 12 bands, 554 irreducible k-points): 11 s on 4 vCPUs (AMD EPYC).", "BoltzTraP2, band interpolation and search for valleys (8 atoms, 12 bands, 554 irreducible k-points): 7 s on 4 vCPUs (AMD EPYC).", "Together these used 37 vCPU-minutes."]}}